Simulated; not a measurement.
{"formula": "Fe2NbGe", "space_group": "Fm-3m", "property": "magnetocrystalline anisotropy and orbital moments", "method": {"name": "r²SCAN with spin–orbit coupling, in the projected form, by second variation, summed by tetrahedra", "program": "dft", "known_error": "On 20 ferromagnetic metals in our tests, given their measured structures and orders, it had the measured easy direction for 16 and the anisotropy constant within a factor of two for 10, but another order can reverse its sign. r²SCAN has no unique form for spins that can tilt. On 60 random magnets with small cells, in the DFT code but with smearing, older PAW data and coarser k-meshes, the spin–orbit part in its multicollinear form, which we trust less, differed from the projected form's by a median of 21%, and had the other sign for 6. In the projected form, second variation came within 10% of self-consistent runs for 56 of the 58 of those that had both."}, "notes": ["The anisotropy is for 0 K, and includes the dipolar energy. We haven't tested the orbital moments against measurements.", "The remaining notes are on the crystal's structure and ground state.", "r²SCAN puts the magnetic metals Cr, Fe and Co too low in energy beside many of their compounds, so one that has been made can seem unstable, most of all where that element is among its competing phases.", "r²SCAN can give a metal moments that are too large, or that the real one lacks, and can choose the wrong order."], "caution": "The crystal's structure or ground state is in some doubt; see the notes after the results.", "structure": {"cell": {"a": 5.954}, "sites": [["Fe", "8c", 0.25, 0.25, 0.25], ["Nb", "4a", 0, 0, 0], ["Ge", "4b", 0.5, 0.5, 0.5]], "relaxed_in": "r²SCAN", "starting_structure": "a calculated one from the Alexandria database"}, "values": {"anisotropy_constant_MJ_per_m3": -0.83, "anisotropy_energy_meV_per_magnetic_atom": -0.14, "easy_plane_at_right_angles_to": "c", "direction_is_clear_of_the_k_point_error": true, "orbital_moments_μB": {"spins along c": {"Fe": 0.04}, "spins along a": {"Fe": 0.038}}}, "ground_state": {"method": "r²SCAN", "program": "dft", "energy_above_hull_meV_per_atom": 177, "magnetic_order": "antiferromagnetic"}, "notes_on_the_results": {"notes": ["In the calculated order, spins are opposed in 1/3 of the Fe–Fe pairs at 2.98 Å and in 2/3 at 4.21 Å. The real crystal's pattern can be another.", "Spin–orbit coupling is added to the collinear state by second variation. In r²SCAN the spin moments within atomic spheres are Fe ±1.79 μB.", "The spins lie in the plane at right angles to c. Along c they cost 0.137 meV per magnetic atom more, so K = −0.83 MJ/m³, to within about 0.05 from the k-points and how they are summed. The order has less symmetry than the crystal, and this is for the domain whose spins are reversed by the shortest step along [011] and kept by that along [110].", "In meV per magnetic atom, the energy along a less that along c is made of −0.097 from spin–orbit coupling in second variation with smearing, −0.001 from removing the smearing and −0.038 from the dipolar fields between the atoms (without a sample's shape). Half the change in each element's spin–orbit energy is Fe −0.110, Nb −0.001, Ge +0.016. That splits what two elements cause together equally between them, and would add up to the first part if second order were exact.", "Orbital moments are means over a site's atoms, projected on orthogonalised (Löwdin) atomic orbitals, in second variation, and positive where parallel to the atom's spin.", "The dipolar part is summed over the spin density of the run without spin–orbit coupling. It leaves out each atom's field on itself, taking an atom to be all the points that lie nearest to it. With touching spheres as the atoms, it would be −0.036 meV per magnetic atom, in place of −0.038.", "In its projected form, r²SCAN sees the spin density only along the direction that is being tested, so a tilt of the spins away from that direction has no exchange field.", "The finest k-mesh has 3,456 points. The directions' energies are summed on it by tetrahedra, which have no smearing but converge more slowly with the k-mesh. The density, the spin and orbital moments and the elements' shares have a Gaussian smearing of 0.1 eV. The PAW data and the cutoff, of 561 eV, are the defaults of the DFT code.", "The remaining notes are on the crystal's structure and ground state.", "In its magnetic order, a distortion strains the crystal by up to 2.6%, which is averaged out in the structure that is given."]}, "run_times": {"this_property": ["r²SCAN single point (8 atoms, 432 k-points, spin-polarised): 17 s on 4 vCPUs (Intel Xeon).", "NumPy and SciPy, dipolar sum over the spin density: 3 s on 4 vCPUs (Intel Xeon).", "r²SCAN single point with force-theorem magnetic anisotropy, continued from the converged state (8 atoms, 432 k-points, 3,456-point k-mesh for the non-self-consistent bands, spin-polarised): 2.4 min on 4 vCPUs (Intel Xeon).", "Together these used 11 vCPU-minutes."]}}